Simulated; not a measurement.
{"material": "amorphous Si₆₅N₃₅ at 2.403 g/cm³", "nominal_atomic_percent": {"N": 35.0, "Si": 65.0}, "how_its_cells_were_made": "Learned potentials (NEPs) cooled 6 melts of about 99 atoms (starting temperature 3200 to 3600 K) at 5.6 to 24 K/ps, at the stated density. Of several coolings of each, the amorphous one of lowest energy was annealed by the learned potential PET-MAD. The amorphous ones were 6 from NEP89. VASP, in r²SCAN+rVV10 without spin, then relaxed each glass's atoms at 0 K. Springs hindered gas molecules from forming while it was hot. The density is an input. So fast a quench leaves far more dangling bonds than a real film has, and the composition may really crystallise or unmix.", "cell": "Number 1 of 6. One cell's values scatter about the glass's.", "atoms_in_the_cell": {"N": 34, "Si": 63}, "structure": {"method": "A learned potential's quench, last relaxed in r²SCAN+rVV10 by our DFT code.", "cubic_cell_side_angstrom": 11.577, "positions_angstrom": {"N": [[2.68, 5.92, 7.0], [4.87, 1.46, 5.76], [3.17, 10.6, 5.49], [8.59, 9.0, 6.14], [7.63, 1.86, 7.29], [0.75, 0.59, 5.03], [1.69, 8.24, 8.66], [10.43, 9.19, 8.16], [7.39, 10.85, 7.76], [5.14, 0.75, 8.42], [10.44, 2.42, 6.07], [0.77, 10.4, 7.12], [0.38, 7.54, 6.34], [1.36, 3.25, 4.71], [9.84, 11.38, 6.3], [0.58, 2.1, 2.42], [6.67, 3.04, 4.96], [2.52, 0.95, 7.46], [10.39, 3.99, 3.75], [3.0, 10.69, 9.62], [7.51, 8.37, 8.7], [4.18, 3.41, 7.84], [11.54, 5.12, 6.08], [8.59, 4.38, 6.31], [9.52, 6.67, 7.57], [9.67, 6.74, 4.72], [9.36, 3.74, 8.57], [3.07, 1.13, 3.56], [7.05, 5.69, 8.24], [7.29, 0.09, 5.1], [2.0, 6.02, 4.3], [3.13, 3.79, 2.56], [3.96, 4.18, 5.14], [9.96, 1.12, 3.58]], "Si": [[2.04, 0.62, 9.16], [5.7, 8.29, 5.93], [8.64, 5.2, 7.83], [6.93, 0.78, 8.54], [11.12, 0.75, 9.51], [6.8, 6.94, 9.47], [8.99, 8.32, 7.75], [11.32, 3.7, 5.21], [11.16, 0.09, 0.24], [8.98, 2.61, 0.68], [9.7, 11.49, 2.26], [4.76, 10.85, 9.37], [8.92, 8.33, 4.54], [3.47, 4.88, 1.24], [6.06, 5.98, 6.74], [4.06, 2.27, 2.6], [4.15, 0.14, 4.57], [0.61, 3.72, 10.73], [9.89, 5.63, 3.32], [4.74, 1.83, 0.34], [7.56, 5.45, 2.93], [6.42, 11.13, 3.63], [2.61, 7.59, 3.68], [10.54, 6.5, 6.19], [3.44, 8.81, 5.66], [0.38, 9.47, 0.16], [1.36, 6.15, 5.93], [7.31, 4.64, 5.18], [4.03, 4.81, 6.77], [8.26, 10.74, 6.25], [3.08, 7.39, 11.27], [7.55, 4.51, 0.8], [7.84, 6.84, 0.09], [6.39, 0.33, 11.0], [4.11, 4.08, 9.52], [0.82, 8.58, 2.39], [5.0, 2.92, 4.6], [2.55, 4.37, 4.1], [10.14, 2.96, 9.95], [3.03, 7.51, 7.76], [10.45, 2.59, 2.69], [6.33, 9.47, 8.0], [2.12, 9.19, 10.09], [6.74, 8.76, 3.79], [0.46, 8.74, 7.56], [0.94, 1.95, 0.71], [9.07, 2.9, 7.05], [9.97, 8.05, 0.73], [11.44, 6.54, 1.72], [7.56, 0.59, 1.52], [1.45, 5.61, 0.24], [4.1, 1.69, 7.42], [10.75, 10.86, 7.7], [6.41, 7.3, 2.03], [5.37, 4.02, 11.54], [6.75, 1.56, 5.82], [4.41, 6.57, 9.49], [4.08, 7.07, 1.83], [2.72, 2.35, 10.65], [10.21, 9.3, 2.84], [10.6, 0.9, 5.21], [1.8, 11.43, 6.25], [1.46, 1.7, 3.87]]}}, "density": {"method": "It's an input.", "g_per_cm3": 2.4}, "pressure": {"method": "The static pressure at that density, in r²SCAN+rVV10 by our DFT code.", "known_error": "It was within 1.5 GPa of VASP's in 19 films. It depends on the quench, and isn't a prediction of a deposited film's stress.", "gpa": -4.4}, "thermal_conductivity": {"method": "Calculated by the harmonic theory of Allen and Feldman, in r²SCAN+rVV10 without spin, by our plane-wave PAW DFT code. That relaxed the cell's atoms again at its volume, to 0.003 eV/Å, and found its force constants by perturbation theory, at 500 eV and the k-point (¼, ¼, ¼). They were interpolated to 4×4×4 wavevectors. The long-ranged forces of the Born charges are left out in this cell, and the levels there are smeared by 0.05 eV. A mode's diffusivity sums its couplings to the others by the heat flux, and we gave that sum's delta function a Gaussian's standard deviation of 1.4 meV, which is four spacings of the lower half of the modes. The modes have Bose–Einstein statistics, and the structure is frozen at every temperature. Anharmonicity, the long free paths of sound waves, any electrons' heat and a film's interfaces are left out.", "known_error": "It failed its check, and can read far too low. For 17 films of silicon nitride, silicon and carbon at room temperature, it gave a median 0.7 of the measured value, and 0.4 to 1.0 for eight in ten. It told them apart no better than one constant does. Hydrogenated silicon came out at a third of the measured value, and a bulk diamond-like carbon at under a tenth. Three carbon films read 0.8 to 1.5 at room temperature, and 0.4 to 0.9 at 100 K.", "cautions": ["Some of these results are doubtful; see the notes after them."], "at_300_k_w_per_m_k": 0.898, "along_x_y_and_z_at_300_k_w_per_m_k": [0.921, 0.999, 0.774], "by_temperature_w_per_m_k": {"100 K": 0.44, "150 K": 0.636, "200 K": 0.762, "250 K": 0.843, "300 K": 0.898, "400 K": 0.964, "500 K": 1.0, "600 K": 1.02}, "notes_on_the_results": {"cautions": ["In this cell, halving or doubling the Gaussian changes the value at 100 K by 18%.", "Its response to a field was very uneven, or off by over 10% by the program's estimate, so it was run again without the field."]}}, "run_times": ["r²SCAN+rVV10 relaxation, perturbation theory with a field and Allen–Feldman sums in our DFT code (97 atoms): 726 s on 16 vCPUs (AMD EPYC).", "r²SCAN+rVV10 relaxation, perturbation theory and Allen–Feldman sums in our DFT code (97 atoms): 515 s on 16 vCPUs (AMD EPYC)."]}